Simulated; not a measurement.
{"formula": "Co2Ir", "space_group": "Cmcm", "property": "magnetocrystalline anisotropy and orbital moments", "method": {"name": "r²SCAN with spin–orbit coupling, in the projected form, by second variation, summed by tetrahedra", "program": "dft", "known_error": "On 20 ferromagnetic metals in our tests, given their measured structures and orders, it had the measured easy direction for 16 and the anisotropy constant within a factor of two for 10, but another order can reverse its sign. r²SCAN has no unique form for spins that can tilt. On 60 random magnets with small cells, in the DFT code but with smearing, older PAW data and coarser k-meshes, the spin–orbit part in its multicollinear form, which we trust less, differed from the projected form's by a median of 21%, and had the other sign for 6. In the projected form, second variation came within 10% of self-consistent runs for 56 of the 58 of those that had both."}, "notes": ["The anisotropy field is 2K/M, the magnetic hardness is √(K/μ₀M²), and the bound on the energy product is for a coercivity as large as that field.", "With so heavy an element, second variation can be a third off a self-consistent result.", "The anisotropy is for 0 K, and includes the dipolar energy. We haven't tested the orbital moments against measurements.", "An element's sites are numbered as they come in the structure.", "The remaining notes are on the crystal's structure and ground state.", "r²SCAN puts the magnetic metals Cr, Fe and Co too low in energy beside many of their compounds, so one that has been made can seem unstable, most of all where that element is among its competing phases.", "The magnetic orders were compared without spin–orbit coupling, which is strong on Ir, and can change which is lowest.", "r²SCAN can give a metal moments that are too large, or that the real one lacks, and can choose the wrong order."], "caution": "The crystal's structure or ground state is in some doubt; see the notes after the results.", "values": {"anisotropy_constant_MJ_per_m3": 1.16, "anisotropy_energy_meV_per_magnetic_atom": 0.13, "easy_axis": "c", "hard_axis": "a", "direction_is_clear_of_the_k_point_error": true, "anisotropy_field_T": 2.0, "magnetic_hardness_parameter": 0.83, "bound_on_the_energy_product_kJ_per_m3": 422, "spin_magnetisation_T": 1.46, "orbital_moments_μB": {"spins along c": {"Co1": 0.117, "Co2": 0.107, "Ir": 0.094}, "spins along b": {"Co1": 0.108, "Co2": 0.117, "Ir": 0.083}}}, "structure": {"cell": {"a": 2.642, "b": 13.292, "c": 4.16}, "sites": [["Co", "4c", 0, 0.0586, 0.25], ["Co", "4c", 0, 0.7224, 0.25], ["Ir", "4c", 0, 0.3897, 0.25]], "relaxed_in": "r²SCAN", "starting_structure": "a calculated one from the Alexandria database"}, "ground_state": {"method": "r²SCAN", "program": "dft", "energy_above_hull_meV_per_atom": 37, "magnetic_order": "ferromagnetic"}, "notes_on_the_results": {"notes": ["Spin–orbit coupling is added to the collinear state by second variation. In r²SCAN the spin moments within atomic spheres are Co1 2.00, Co2 2.06, Ir 0.77 μB. The magnetic atoms are taken to be those of Co1 and Co2.", "The easiest direction is c. Spins along b cost 0.132 meV per magnetic atom more, and along a, the hardest, 3.093. The barrier between the first two is K = 1.16 MJ/m³, to within about 0.16 from the k-points and how they are summed.", "In meV per magnetic atom, the energy along b less that along c is made of +0.141 from spin–orbit coupling in second variation with smearing, −0.009 from removing the smearing and +0.000 from the dipolar fields between the atoms (without a sample's shape). Half the change in each element's spin–orbit energy is Co −0.170, Ir +0.263. That splits what two elements cause together equally between them, and would add up to the first part if second order were exact. Here the shares add up to +0.093, which is far from it, so they are at best a rough guide to which element causes the anisotropy.", "Orbital moments are means over a site's atoms, projected on orthogonalised (Löwdin) atomic orbitals, in second variation, and positive where parallel to the atom's spin.", "The dipolar part is summed over the spin density of the run without spin–orbit coupling. It leaves out each atom's field on itself, taking an atom to be all the points that lie nearest to it.", "In its projected form, r²SCAN sees the spin density only along the direction that is being tested, so a tilt of the spins away from that direction has no exchange field.", "The finest k-mesh has 18,225 points. The directions' energies are summed on it by tetrahedra, which have no smearing but converge more slowly with the k-mesh. The density, the spin and orbital moments and the elements' shares have a Gaussian smearing of 0.1 eV. The PAW data and the cutoff, of 627 eV, are the defaults of the DFT code.", "The remaining notes are on the crystal's structure and ground state.", "Another structure of this formula, one from Alexandria in space group Cm, lies 16 meV per atom below the crystal."]}, "run_times": {"this_property": ["r²SCAN single point (6 atoms, 675 k-points, spin-polarised): 48 s on 4 vCPUs (Intel Xeon).", "NumPy and SciPy, dipolar sum over the spin density: 5 s on 4 vCPUs (Intel Xeon).", "r²SCAN single point with force-theorem magnetic anisotropy, continued from the converged state, 2 runs (6 atoms, 675 k-points, spin-polarised): 10 min (5,400-point k-mesh for the non-self-consistent bands) and 20 min (18,225-point k-mesh for the non-self-consistent bands) on 4 vCPUs (Intel Xeon).", "Together these used 2.1 vCPU-hours."]}}